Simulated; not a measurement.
{"formula": "LiCu5Br12", "space_group": "C2/m", "property": "relaxed structure and formation energy", "method": {"name": "r²SCAN+rVV10", "program": "dft", "known_error": "On crystals of molecules or chains in our tests, it missed measured formation enthalpies by 0.07 eV per atom and volumes by 3% on average. Its competing phases and elements may have used any of our builds. Put on one zero, their energies agreed within 0.13 meV per atom in nine of ten, but about one magnetic run in fifty ended in another state."}, "notes": ["The hull is built from a list of measured and predicted phases of these elements, in the same method. Most of those were relaxed by a learned potential and then loosely by DFT, which in a few left the potential's cell as it was.", "In our tests the cohesive energies of 22 transition metals missed by 0.4 eV per atom on average, and a compound carries its elements' errors in proportion.", "A label such as Cu1 counts that element's sites, in the structure's order.", "The formation energy is relative to bcc Li, fcc Cu and solid Br₂.", "Our list of phases has no other structure of this formula, so none was compared.", "Without a U, the gap in r²SCAN+rVV10 of a compound with moments on an open d shell can be several times too narrow.", "r²SCAN+rVV10 can choose the wrong magnetic order, or give one to a crystal that really has none."], "caution": "Some of these results are doubtful; see the notes after them.", "values": {"formation_energy_eV_per_atom": -0.523, "energy_above_hull_meV_per_atom": 21, "cohesive_energy_eV_per_atom": 2.75, "band_gap_eV": 0.15, "density_g_per_cm3": 4.73, "volume_Å3_per_atom": 25.02, "magnetic_order": "antiferromagnetic", "kind_of_order_is_decided_in_this_method": false, "net_moment_μB_per_formula_unit": 0.0, "dimensions_of_bonding": 1, "is_polar": false, "nearest_neighbours_Å": {"Cu–Br": 2.35, "Li–Br": 2.56}, "neighbours": {"Li": "6 Br (4 at 2.56 and 2 at 3.06 Å) [LiBr₆ octahedron, uneven bonds, angles 86 to 94°]", "Cu1 and Cu3": "6 Br (4 at 2.41 to 2.42 and 2 at 3.09 to 3.11 Å)", "Cu2": "6 Br (2 at 2.35, 2 at 2.40 and 2 at 3.09 Å)", "Br1 and Br3": "3 Cu (2 at 2.41 to 2.42 and 1 at 3.09 to 3.11 Å, the nearest two 92° apart)", "Br2": "2 Cu at 2.40 Å (95° apart) and 1 Li at 3.06 Å", "Br4": "2 Cu at 2.35 and 3.09 Å and 1 Li at 2.56 Å"}, "shortest_distances_of_other_pairs_Å": {"Li–Cu": 3.45, "Cu–Cu": 3.47}, "lowest_mixture_of_other_formulas": [{"formula": "CuBr2", "space_group": "C2/m", "share_of_atoms": 0.833, "formation_energy_eV_per_atom": -0.422, "structure_is_from": "the Materials Project"}, {"formula": "LiBr", "space_group": "Fm-3m", "share_of_atoms": 0.111, "formation_energy_eV_per_atom": -1.736, "structure_is_from": "the Materials Project"}, {"formula": "Br2", "share_of_atoms": 0.056}], "energy_above_that_mixture_meV_per_atom": 21}, "structure": {"cell": {"a": 7.101, "b": 10.449, "c": 12.428, "beta": 102.33}, "sites": [["Li", "2a", 0, 0, 0], ["Cu", "2d", 0, 0.5, 0.5], ["Cu", "4g", 0, 0.33, 0], ["Cu", "4h", 0, 0.1676, 0.5], ["Br", "4i", 0.0685, 0, 0.3789], ["Br", "4i", 0.3411, 0, 0.8855], ["Br", "8j", 0.0717, 0.3334, 0.3798], ["Br", "8j", 0.1683, 0.1789, 0.1249]], "relaxed_in": "r²SCAN+rVV10", "before_relaxation": {"source": "a calculated one from the Alexandria database", "space_group": "C2/m", "cell": {"a": 7.849, "b": 10.491, "c": 13.448, "beta": 91.7}, "sites": [["Li", "2a", 0, 0, 0], ["Cu", "2d", 0, 0.5, 0.5], ["Cu", "4g", 0, 0.33, 0], ["Cu", "4h", 0, 0.1671, 0.5], ["Br", "4i", 0.0895, 0, 0.3885], ["Br", "4i", 0.3941, 0, 0.8947], ["Br", "8j", 0.0923, 0.334, 0.3894], ["Br", "8j", 0.1124, 0.1788, 0.1144]]}}, "notes_on_the_results": {"notes": ["DFT reaches this structure both by itself and after a learned potential has taken the relaxation's first steps. No distortion of lower symmetry was looked for, except any that an order of spins or orbitals brings, so the crystal may be unstable against one.", "Through its 6 Br, Li shares edges with 6 Cu. Through their 6 Br, Cu1 and Cu3 each share edges with 6 Cu. Through its 6 Br, Cu2 shares edges with 3 Li and 3 Cu.", "The strongest bonds, judged by their lengths, form chains, and the shortest contact between those is Li–Br at 3.06 Å.", "The magnetic order is undecided, since the lowest states are too close to rank with confidence.", "Whether the band gap is direct is left open, since the calculated cell, of 36 atoms, is nearly 6 copies of a smaller one, whose bands it folds together."]}, "run_times": {"relaxation_and_ground_state": ["The learned potential PET-MAD, first guess at the structure, which DFT may not use (18 atoms): 19 s on 4 vCPUs (AMD EPYC).", "r²SCAN+rVV10 single point, 46 runs: from 6 s (18 atoms, 18 k-points, spin-polarised) to 5.3 min (72 atoms, 12 k-points, spin-polarised, light settings) on 16 vCPUs, summing to 21 min.", "r²SCAN+rVV10 relaxation, 8 runs (spin-polarised): from 14 s (18 atoms, 45 k-points, 2 steps) to 4.8 min (36 atoms, 128 k-points, 2 steps) on 16 vCPUs, summing to 11 min.", "r²SCAN+rVV10 single point with band energies, 3 runs (36 atoms, 128 k-points, spin-polarised): from 3.1 min (bands at 15 k-points) to 9.7 min (bands at 89 k-points) on 16 vCPUs (Intel Xeon), summing to 21 min.", "Together these used 14 vCPU-hours."]}}